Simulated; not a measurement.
{"formula": "RhGaSn3", "space_group": "C2/m", "property": "relaxed structure and formation energy", "method": {"name": "r²SCAN", "program": "dft", "known_error": "On alloys and other crystals with few anions or none in our tests, it missed measured formation enthalpies by 0.05 eV per atom and volumes by 1.5% on average. Its competing phases and elements may have used any of our builds. Put on one zero, their energies agreed within 0.13 meV per atom in nine of ten, but about one magnetic run in fifty ended in another state."}, "notes": ["A learned potential took the relaxation's first steps, and DFT finished it. No distortion of lower symmetry was looked for, except any that an order of spins or orbitals brings, so the crystal may be unstable against one.", "The values with spin–orbit coupling rest on a further run, with no atom moved. All the others leave it out.", "The hull is built from a list of measured and predicted phases of these elements, in the same method. Most of those were relaxed by a learned potential and then loosely by DFT, which in a few left the potential's cell as it was.", "In our tests the cohesive energies of 22 transition metals missed by 0.4 eV per atom on average, and a compound carries its elements' errors in proportion.", "The states at the Fermi level are averaged over about 0.1 eV.", "A label such as Sn1 counts that element's sites, in the structure's order.", "The formation energy is relative to fcc Rh, α-Ga and grey Sn.", "Our list of phases has no other structure of this formula, so none was compared.", "r²SCAN puts grey tin, the reference for Sn, about 0.1 eV per atom too far below white tin, the metal (against the real difference in Mehl et al., arXiv:2010.07168). So a metal's formation energy can be about 0.1 eV too high for each Sn atom, as our fit to measured intermetallics also finds, with a wide scatter. That changes its energy above the hull only where elemental Sn is a competing phase."], "structure": {"cell": {"a": 10.201, "b": 8.471, "c": 6.477, "beta": 127.51}, "sites": [["Rh", "4i", 0.244, 0, 0.12], ["Ga", "4i", 0.0562, 0, 0.2526], ["Sn", "4i", 0.4295, 0, 0.6658], ["Sn", "8j", 0.2041, 0.1923, 0.7364]], "relaxed_in": "r²SCAN", "before_relaxation": {"source": "a calculated one from the Alexandria database", "space_group": "C2/m", "cell": {"a": 10.34, "b": 8.518, "c": 6.518, "beta": 127.57}, "sites": [["Rh", "4i", 0.2432, 0, 0.1193], ["Ga", "4i", 0.057, 0, 0.2549], ["Sn", "4i", 0.4348, 0, 0.6734], ["Sn", "8j", 0.2051, 0.1932, 0.7349]]}}, "values": {"formation_energy_eV_per_atom": -0.178, "energy_above_hull_meV_per_atom": 122, "cohesive_energy_eV_per_atom": 3.79, "band_gap_eV": 0.0, "states_at_fermi_level_per_eV_per_atom": 0.34, "unenhanced_sommerfeld_coefficient_mJ_per_K2_per_mol_of_atoms": 0.8, "density_g_per_cm3": 7.91, "volume_Å3_per_atom": 22.2, "magnetic_order": "none", "formation_energy_with_spin_orbit_eV_per_atom": -0.174, "band_gap_with_spin_orbit_eV": 0.0, "states_at_fermi_level_with_spin_orbit_per_eV_per_atom": 0.34, "dimensions_of_bonding": 3, "is_polar": false, "nearest_neighbours_Å": {"Rh–Ga": 2.49, "Rh–Sn": 2.71}, "neighbours": {"Rh": "2 Ga at 2.49 and 2.53 Å and 6 Sn at 2.71 to 2.82 Å", "Ga": "2 Rh at 2.49 and 2.53 Å, 1 Ga at 2.73 Å and 5 Sn (2 at 3.00, 1 at 3.04 and 2 at 3.15 Å)", "Sn1": "2 Rh at 2.72 and 2.82 Å, 1 Ga at 3.04 Å and 5 Sn (2 at 3.07, 1 at 3.23 and 2 at 3.33 Å)", "Sn2": "2 Rh at 2.71 and 2.79 Å, 2 Ga at 3.00 and 3.15 Å and 5 Sn at 3.07 to 3.35 Å"}, "lowest_mixture_of_other_formulas": [{"formula": "Sn", "share_of_atoms": 0.44}, {"formula": "Rh3Ga5", "space_group": "P-1", "share_of_atoms": 0.32, "formation_energy_eV_per_atom": -0.633, "structure_is_from": "the Materials Project"}, {"formula": "RhSn2", "space_group": "Fm-3m", "share_of_atoms": 0.24, "formation_energy_eV_per_atom": -0.407, "structure_is_by_analogy": true}], "energy_above_that_mixture_meV_per_atom": 122}, "notes_on_the_results": {"notes": ["No lower state came from starting with parallel or opposed spins."]}, "run_times": {"relaxation_and_ground_state": ["The learned potential PET-MAD, first guess at the structure, which DFT may not use (10 atoms): 11 s on 4 vCPUs (AMD EPYC).", "r²SCAN single point, 4 runs (10 atoms): from 12 s (180 k-points, light settings) to 16 s (45 k-points, spin-polarised) on 4 vCPUs (Intel Xeon), summing to 57 s.", "r²SCAN single point, 8 runs: from 9 s (10 atoms, 180 k-points, spin-polarised, light settings) to 24 s (20 atoms, 96 k-points, spin-polarised, light settings) on 16 vCPUs, summing to 2.3 min.", "r²SCAN relaxation, 2 runs (10 atoms): 11 s (180 k-points, 7 steps) and 21 s (384 k-points, 5 steps) on 16 vCPUs.", "r²SCAN single point with band energies (10 atoms, 6×6×6 k-mesh, bands at 282 k-points): 10 s on 16 vCPUs (AMD EPYC).", "r²SCAN single point with density of states (10 atoms, 100 k-points, 800-point k-mesh for the density of states): 16 s on 16 vCPUs (Intel Xeon).", "r²SCAN+SOC single point with density of states (10 atoms, 100 k-points, 800-point k-mesh for the density of states): 68 s on 16 vCPUs (AMD EPYC).", "Together these used 75 vCPU-minutes."]}}